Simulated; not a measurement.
{"step": "O–H → H on another O, sought towards the channel's middle, in a cell of charge +1", "site": "one of the stack's own O atoms", "place": "4.0 Å into the amorphous InGaZn₄O₇ from interface 1, amorphous InGaZn₄O₇ under amorphous HfO₂", "stack": "amorphous HfO₂ on amorphous InGaZn₄O₇", "series": ["a proton's hop in amorphous InGaZn₄O₇, towards the channel's middle, in a stack of amorphous HfO₂ on amorphous InGaZn₄O₇, by its depth at interface 1, amorphous InGaZn₄O₇ under amorphous HfO₂"], "model": "The clean cell has 263 atoms and is 11.0 × 11.0 Å in the plane. It repeats 14 Å of amorphous InGaZn₄O₇ and 12 Å of amorphous HfO₂, with no vacuum. The periodic stack has 14 Å of amorphous InGaZn₄O₇ and 12 Å of amorphous HfO₂, with two abrupt interfaces and no hydrogen. Both glasses were melted and quenched together, with walls to keep their cations from mixing, on the learned potential NEP89, and then annealed on the learned potential PET-MAD, while a restraint kept the layers from polarising along the normal. This one was chosen from 10 that r²SCAN relaxed, by their energies, gaps, built-in fields and odd coordinations. r²SCAN aged it by keeping whichever of 560 local disturbances lowered it, and relaxed its atoms and its period at a fixed area. It is one model of many possible local structures.", "method": "Plane-wave PAW DFT in our DFT code, with waves that fade out about a cutoff of 510 eV and end at 561, the one k-point (¼, ¼, ¼) and 0.01 eV of Gaussian smearing. A model of springs sketched routes for this step, with its possible partners and the sides from which they meet. A learned potential followed those, and proposed 4 routes. The meta-GGA r²SCAN took a single point at each one's top, and relaxed the ends of the lowest 3, with all atoms free in a fixed lattice. It ran a climbing-image nudged elastic band of five inner images on 1 of them. The screened hybrid HSE06 then relaxed that route's ends and band again. The values in the double range-separated hybrid HISS are single points on HSE06's structures. A charge's periodic images are removed by this study's own solution of Komsa and Pasquarello's model for layered dielectrics. A band edge is the bulk's in the same functional, lined up by the potential in its layer. Every functional's start, top and end were solved with a search for lower electronic states. This is one step at one site of one model, and another mechanism can be lower. The energies have no vibrations, tunnelling or temperature.", "known_errors": "Against 10 measured activation energies of H₂'s reaction with dangling bonds and of the H's loss, with zero-point terms, HSE06 was 0.35 eV off on average (16% of their size). That missed our marks, but beat predicting no change between like cases. The others' mean misses were: HISS 0.36 eV (17%), r²SCAN 0.39 eV (18%). At the Si and Ge of a channel, its barriers counted from H₂ in the gas were on average 0.33 eV too low (21%), and its energies to free an H atom 0.48 eV too high (18%). Some of the measured barriers count from H₂ dissolved in the oxide, which could move that first error by 0.1 eV (6%) either way. Those are all in Si, SiGe, SiC or SiO₂, and no other material's, passivant's or step's energy was checked. In 162 cases drawn at random, a wider search from another seed found a top over 0.1 eV lower in r²SCAN for 11, by up to 1.05 eV (65% of its barrier). In 124 cases, VASP's r²SCAN barrier on the same structures differed by 0.01 eV on average (0.9%).", "notes": ["In HSE06 an atom over 5 Å away moves by over 0.4 Å between the ends, so the energies may include a change in the stack itself.", "The two paths differ in whether Zn24–O78, Zn64–O97, Zn25–O87, Zn24–O68 and Zn59–O122 change, so some of the functionals' spread may come from that."], "conventions": "The reaction energy is the end's less the start's. Each is this route's own local minimum, with the reactants or the products side by side, and their lowest form can lie well under it. Atoms keep their numbers in the clean stack, but for added ones and the site's own H, which follow those, and z runs across the layers. Each near atom is given in one periodic image, so a bond may cross the cell's edge. An IAO charge is an atom's charge in our DFT code's intrinsic atomic orbitals. This thin cell's gap is wider than the bulk's, so it can hold a carrier on atoms that it would leave in a thick layer.", "bonds_in_HSE06": {"broken": ["Zn24–O78", "Zn64–O97", "O95–H264"], "formed": ["Zn24–O68", "Zn33–O95", "Zn59–O122", "O87–H264"]}, "barrier_eV": {"HSE06": 0.86, "HISS": 0.99, "r²SCAN": 0.83}, "reverse_barrier_eV": {"HSE06": 1.21, "HISS": 1.3, "r²SCAN": 1.16}, "reaction_energy_eV": {"HSE06": -0.35, "HISS": -0.3, "r²SCAN": -0.33}, "agreement_of_the_functionals": {"spread_of_the_barrier": "0.16 eV, or 19% of HSE06's barrier", "all_give_the_reaction_energy_one_sign": true}, "paths": {"HSE06": {"distance_along_it_angstrom": [0.0, 0.93, 1.78, 2.72, 3.38, 4.04, 4.72], "uncorrected_energy_eV": [0.0, 0.0, 0.21, 0.85, 0.18, -0.26, -0.37], "lengths_angstrom": {"Zn24–O68": [3.19, 2.86, 2.79, 2.76, 2.71, 2.56, 2.19], "Zn24–O78": [2.08, 2.13, 2.14, 2.14, 2.15, 2.2, 2.5], "Zn33–O95": [3.4, 3.33, 3.14, 3.12, 2.75, 2.15, 2.05], "Zn59–O122": [3.02, 2.34, 2.3, 2.28, 2.27, 2.25, 2.28], "Zn64–O97": [2.21, 2.62, 2.65, 2.68, 2.68, 2.69, 2.76], "O87–H264": [3.17, 3.16, 2.37, 1.26, 0.98, 0.97, 0.98], "O95–H264": [0.99, 0.99, 0.97, 1.23, 2.01, 2.65, 2.91]}}, "r²SCAN": {"distance_along_it_angstrom": [0.0, 0.89, 1.75, 2.7, 3.55, 4.35, 5.21], "uncorrected_energy_eV": [0.0, 0.01, 0.22, 0.83, -0.03, -0.35, -0.35], "lengths_angstrom": {"Zn25–O87": [2.23, 2.25, 2.71, 3.2, 3.1, 2.98, 2.96], "Zn33–O95": [3.21, 3.24, 3.07, 3.02, 2.4, 2.06, 2.05], "O87–H264": [3.2, 3.17, 2.41, 1.28, 0.97, 0.98, 0.98], "O95–H264": [0.99, 0.99, 0.97, 1.24, 2.24, 2.87, 2.9]}}}, "hydrogen's_vibrations_in_r²SCAN": {"moving_atoms_with_all_others_held": ["H264"], "harmonic_modes_per_cm": {"start": [879, 1043, 3153], "top": ["1288i", 1296, 1642], "end": [877, 996, 3274]}, "zero_point_energy_to_add_eV": {"barrier": {"H": -0.132, "D": -0.094}, "reverse_barrier": {"H": -0.137, "D": -0.097}, "reaction_energy": {"H": 0.004, "D": 0.003}}}, "rates": {"about": "Estimates as (kT/h) exp(−barrier/kT), with any zero-point term above, and with no entropy or tunnelling. They are for atoms that already lie as at that end, so the supply of a reactant isn't in them. A barrier under 0.15 eV has none, nor has a path with no top between its ends, or an end that is held or that lies over a dip. The isotope ratio is from the harmonic partition functions of the modes above. An error of 0.1 eV is a factor of 18 at 125 °C, and of 6 at 400 °C.", "forward at 125 °C": {"log10_per_second": {"HSE06": 3.7, "HISS": 2.1, "r²SCAN": 4.1}, "spread_in_decades": 2.0, "rate_over_that_with_D_for_every_moving_H": 3.3}, "forward at 400 °C": {"log10_per_second": {"HSE06": 7.7, "HISS": 6.7, "r²SCAN": 7.9}, "spread_in_decades": 1.2, "rate_over_that_with_D_for_every_moving_H": 2.2}, "reverse at 125 °C": {"log10_per_second": {"HSE06": -0.7, "HISS": -1.8, "r²SCAN": 0.0}, "spread_in_decades": 1.8, "rate_over_that_with_D_for_every_moving_H": 3.5}, "reverse at 400 °C": {"log10_per_second": {"HSE06": 5.1, "HISS": 4.4, "r²SCAN": 5.5}, "spread_in_decades": 1.1, "rate_over_that_with_D_for_every_moving_H": 2.3}}, "electrons_in_HSE06": {"gap of amorphous InGaZn₄O₇, eV": 2.47, "start": {"iao_charges": {"H264": 0.37, "O87": -0.89, "O95": -0.97}}, "top": {"iao_charges": {"H264": 0.35, "O87": -0.81, "O95": -1.08}}, "end": {"iao_charges": {"H264": 0.38, "O87": -0.76, "O95": -1.21}}}, "ends_in_HSE06": {"start": [{"atom": "H264", "bonds_angstrom": {"O95": 0.986}}, {"atom": "O87", "bonds_angstrom": {"In22": 2.056, "In16": 2.17, "In19": 2.198}, "bond_angles_degrees": [93.2, 112.7, 147.5]}, {"atom": "O95", "bonds_angstrom": {"H264": 0.986, "Zn62": 2.044, "Zn31": 2.085, "In16": 2.262}, "bond_angles_degrees": [90.2, 97.1, 108.9, 109.6, 115.5, 127.2]}], "end": [{"atom": "H264", "bonds_angstrom": {"O87": 0.979}}, {"atom": "O87", "bonds_angstrom": {"H264": 0.979, "In22": 2.187, "In16": 2.197}, "bond_angles_degrees": [91.0, 105.9, 108.0]}, {"atom": "O95", "bonds_angstrom": {"Zn62": 1.99, "Zn31": 2.005, "Zn33": 2.054, "In16": 2.179}, "bond_angles_degrees": [93.4, 96.9, 105.0, 112.2, 119.9, 129.2]}]}, "near_atoms_in_HSE06_angstrom": {"start": {"H264": [0.77, -1.06, 0.36], "O95": [-0.15, -1.08, 0.72], "O87": [-0.6, 1.28, -1.28], "In16": [-1.62, -0.6, -0.93], "Zn31": [0.23, 0.05, 2.44], "O101": [0.22, 1.85, 1.65], "In22": [-1.45, 2.18, 0.36], "O118": [2.42, 1.27, -0.53], "Ga7": [2.06, 1.65, 1.2], "O261": [-2.71, 0.49, 0.83], "Zn62": [0.06, -3.06, 1.17], "O76": [2.5, -1.62, 0.55], "In19": [1.23, 2.3, -1.95], "O84": [2.26, 0.31, 2.49], "Zn39": [3.48, -0.35, -0.58], "O246": [-2.86, 0.27, -2.42], "Zn33": [-3.16, -0.77, 2.27], "O128": [1.79, 0.68, -3.4], "O85": [-2.93, -2.22, -0.77], "Zn35": [2.48, -1.64, 2.53], "O104": [0.77, -2.65, 3.05], "Zn25": [-1.71, 1.89, -3.22], "O140": [-1.89, 4.06, -0.9], "O208": [0.04, 2.92, -3.6], "Zn64": [-2.61, -3.62, 0.53], "O97": [-4.02, -2.38, 1.7], "Zn24": [2.94, 1.33, 4.01], "O78": [1.27, 2.38, 4.67], "Zn59": [-3.58, 4.09, 0.21], "O122": [-4.58, 2.69, 2.7], "O68": [-5.45, 0.07, 2.65]}, "top, those over 0.1 Å from the start": {"H264": [0.0, 0.0, 0.0], "O95": [-0.33, -0.93, 0.74], "O87": [-0.29, 0.9, -0.84], "In16": [-1.82, -0.67, -0.88], "O118": [2.54, 1.36, -0.51], "O261": [-2.83, 0.59, 0.81], "Zn62": [0.1, -2.87, 1.07], "O76": [2.62, -1.64, 0.58], "O246": [-2.79, 0.39, -2.39], "Zn33": [-3.05, -0.72, 2.24], "O85": [-3.06, -2.3, -0.76], "Zn25": [-1.83, 1.91, -3.45], "O140": [-1.94, 3.91, -0.85], "O208": [-0.04, 2.84, -3.51], "Zn64": [-2.52, -3.76, 0.39], "O97": [-4.19, -2.19, 1.78], "Zn24": [3.06, 1.35, 3.96], "Zn59": [-3.65, 4.0, 0.42], "O122": [-4.49, 3.05, 2.32], "O68": [-5.65, 0.35, 2.8]}, "end, those over 0.1 Å from the start": {"H264": [0.43, 0.75, -0.53], "O95": [-0.92, -1.16, 1.2], "O87": [-0.4, 1.01, -0.97], "In16": [-1.77, -0.69, -0.75], "In22": [-1.57, 2.19, 0.45], "O118": [2.2, 1.22, -0.49], "O261": [-2.93, 0.64, 0.81], "Zn62": [-0.02, -2.93, 1.22], "In19": [1.28, 2.42, -2.0], "Zn39": [3.36, -0.36, -0.53], "O246": [-2.76, 0.39, -2.28], "Zn33": [-2.72, -0.92, 2.17], "O85": [-3.09, -2.28, -0.73], "Zn25": [-1.82, 1.93, -3.41], "O140": [-1.95, 3.93, -0.82], "O208": [-0.05, 2.9, -3.55], "Zn64": [-2.53, -3.78, 0.38], "O97": [-4.23, -2.14, 1.81], "Zn24": [3.32, 1.18, 3.87], "Zn59": [-3.71, 4.03, 0.48], "O122": [-4.53, 3.03, 2.36], "O68": [-5.86, 0.44, 2.91]}}, "run_times": ["r²SCAN relaxation in our DFT code (263 atoms): 108 s on 16 vCPUs (AMD EPYC).", "r²SCAN single point with a search for lower states in our DFT code, 4 runs (263 to 264 atoms): 173 to 311 s each on 32 vCPUs (AMD EPYC).", "sketches of the reaction's routes from a model of springs: 4 s on 2 vCPUs (AMD EPYC).", "searches for saddles and their ends with a learned potential, and not DFT (264 atoms): 32 s on one shared H100.", "r²SCAN single point in our DFT code, 4 runs (264 atoms): 117 to 145 s each on 16 vCPUs (AMD EPYC).", "r²SCAN relaxation of a reaction's end in our DFT code, 6 runs (264 atoms): 237 to 487 s each on 16 vCPUs (AMD EPYC).", "r²SCAN elastic band in our DFT code (264 atoms): 866 s on 32 vCPUs (AMD EPYC).", "HSE06 relaxation in our DFT code (263 atoms): 42 s on one H200.", "HSE06 single point with a search for lower states in our DFT code (263 atoms): 1,211 s on 32 vCPUs (AMD EPYC).", "HSE06 relaxation of a reaction's end in our DFT code (264 atoms): 31 s on one H100.", "HSE06 relaxation of a reaction's end in our DFT code (264 atoms): 28 s on one H200.", "HSE06 elastic band in our DFT code (264 atoms): 136 s on one H200.", "HSE06 single point with a search for lower states in our DFT code, 2 runs (264 atoms): 62 to 64 s each on one H100.", "HSE06 single point with a search for lower states in our DFT code (264 atoms): 68 s on one H200.", "HISS single point with a search for lower states in our DFT code (264 atoms): 102 s on one H100.", "HISS single point with a search for lower states in our DFT code (263 atoms): 1,617 s on 32 vCPUs (AMD EPYC).", "HISS single point with a search for lower states in our DFT code, 2 runs (264 atoms): 81 to 84 s each on one H200.", "r²SCAN displacements of hydrogen in our DFT code, 3 runs (264 atoms): 323 to 442 s each on 16 vCPUs (AMD EPYC)."]}